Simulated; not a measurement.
{"formula": "BaB12H12", "space_group": "P31c", "property": "infrared spectrum", "method": {"name": "r²SCAN, from the harmonic vibrations at Γ and the Born charges", "program": "dft", "known_error": "In our tests of r²SCAN on 200 measured infrared and Raman lines of 41 crystals, half of the frequencies were within 1.6% and nine in ten within 7%, soft ones worst, but no intensity was compared with a measurement."}, "notes": ["By symmetry, the optical modes are 24A1 + 49E, seen in both Raman and infrared spectra; and 25A2, seen in neither.", "Only a few kinds of bond are examined in naming a mode's motion, so it may also stretch others.", "The lines are at their harmonic, transverse frequencies. Stability away from Γ wasn't calculated. Intensities are areas, averaged over directions and for a mole of the formula as it's written. A relative one has the largest as 100, and is null where symmetry forbids the line. Brackets give the direction of the field that is absorbed. Only the main shares of the kinetic energy are given.", "Harmonic stretches of bonds to H lie several per cent above the real ones.", "The remaining notes are on the crystal's structure and ground state.", "The gap in r²SCAN is typically 20 to 30% too narrow, by our tests."], "values": {"infrared_active_lines": 73, "strongest_line_cm-1": 2559, "its_intensity_km_per_mol": 2033, "total_intensity_km_per_mol": 4850, "highest_polar_longitudinal_frequency_cm-1": 2594, "lines": [{"frequency_cm-1": 43, "symmetry": "E (⊥ c)", "relative_intensity": 0, "raman_active": true, "kinetic_energy": "Ba 58%, B 38%"}, {"frequency_cm-1": 95, "symmetry": "A2", "relative_intensity": null, "raman_active": false, "kinetic_energy": "Ba 61%, B 34%"}, {"frequency_cm-1": 106, "symmetry": "E (⊥ c)", "relative_intensity": 1, "raman_active": true, "kinetic_energy": "B 57%, Ba 38%", "motion": "shifts B₁₂H₁₂ groups"}, {"frequency_cm-1": 110, "symmetry": "A2", "relative_intensity": null, "raman_active": false, "kinetic_energy": "B 58%, Ba 36%", "motion": "shifts B₁₂H₁₂ groups"}, {"frequency_cm-1": 111, "symmetry": "A1 (∥ c)", "relative_intensity": 3, "raman_active": true, "kinetic_energy": "B 61%, Ba 28%"}, {"frequency_cm-1": 111, "symmetry": "E (⊥ c)", "relative_intensity": 8, "raman_active": true, "kinetic_energy": "Ba 50%, B 46%"}, {"frequency_cm-1": 139, "symmetry": "A1 (∥ c)", "relative_intensity": 2, "raman_active": true, "kinetic_energy": "B 65%, Ba 23%"}, {"frequency_cm-1": 150, "symmetry": "E (⊥ c)", "relative_intensity": 0, "raman_active": true, "kinetic_energy": "B 77%, H 18%", "motion": "turns B₁₂H₁₂ groups"}, {"frequency_cm-1": 156, "symmetry": "A2", "relative_intensity": null, "raman_active": false, "kinetic_energy": "B 81%, H 16%", "motion": "turns B₁₂H₁₂ groups"}, {"frequency_cm-1": 160, "symmetry": "E (⊥ c)", "relative_intensity": 0, "raman_active": true, "kinetic_energy": "B 81%, H 18%", "motion": "turns B₁₂H₁₂ groups"}, {"frequency_cm-1": 547, "symmetry": "E (⊥ c)", "relative_intensity": 0, "raman_active": true, "kinetic_energy": "B 85%, H 15%", "motion": "stretches B–B antisymmetrically"}, {"frequency_cm-1": 547, "symmetry": "A2", "relative_intensity": null, "raman_active": false, "kinetic_energy": "B 84%, H 16%", "motion": "stretches B–B antisymmetrically"}, {"frequency_cm-1": 548, "symmetry": "E (⊥ c)", "relative_intensity": 0, "raman_active": true, "kinetic_energy": "B 85%", "motion": "stretches B–B antisymmetrically"}, {"frequency_cm-1": 554, "symmetry": "A1 (∥ c)", "relative_intensity": 0, "raman_active": true, "kinetic_energy": "B 86%", "motion": "stretches B–B antisymmetrically"}, {"frequency_cm-1": 558, "symmetry": "E (⊥ c)", "relative_intensity": 0, "raman_active": true, "kinetic_energy": "B 88%", "motion": "stretches B–B antisymmetrically"}, {"frequency_cm-1": 558, "symmetry": "E (⊥ c)", "relative_intensity": 0, "raman_active": true, "kinetic_energy": "B 88%", "motion": "stretches B–B antisymmetrically"}, {"frequency_cm-1": 594, "symmetry": "E (⊥ c)", "relative_intensity": 0, "raman_active": true, "kinetic_energy": "B 90%", "motion": "stretches B–B antisymmetrically"}, {"frequency_cm-1": 596, "symmetry": "E (⊥ c)", "relative_intensity": 0, "raman_active": true, "kinetic_energy": "B 90%", "motion": "stretches B–B antisymmetrically"}, {"frequency_cm-1": 599, "symmetry": "A2", "relative_intensity": null, "raman_active": false, "kinetic_energy": "B 90%", "motion": "stretches B–B antisymmetrically"}, {"frequency_cm-1": 599, "symmetry": "E (⊥ c)", "relative_intensity": 0, "raman_active": true, "kinetic_energy": "B 90%", "motion": "stretches B–B antisymmetrically"}, {"frequency_cm-1": 600, "symmetry": "A1 (∥ c)", "relative_intensity": 0, "raman_active": true, "kinetic_energy": "B 90%", "motion": "stretches B–B antisymmetrically"}, {"frequency_cm-1": 600, "symmetry": "E (⊥ c)", "relative_intensity": 0, "raman_active": true, "kinetic_energy": "B 90%", "motion": "stretches B–B antisymmetrically"}, {"frequency_cm-1": 687, "symmetry": "E (⊥ c)", "relative_intensity": 0, "raman_active": true, "kinetic_energy": "B 70%, H 30%", "motion": "stretches B–B antisymmetrically"}, {"frequency_cm-1": 688, "symmetry": "A1 (∥ c)", "relative_intensity": 0, "raman_active": true, "kinetic_energy": "B 65%, H 35%", "motion": "stretches B–B antisymmetrically"}, {"frequency_cm-1": 690, "symmetry": "A2", "relative_intensity": null, "raman_active": false, "kinetic_energy": "B 69%, H 31%", "motion": "stretches B–B antisymmetrically"}, {"frequency_cm-1": 690, "symmetry": "A1 (∥ c)", "relative_intensity": 0, "raman_active": true, "kinetic_energy": "B 69%, H 31%", "motion": "stretches B–B antisymmetrically"}, {"frequency_cm-1": 690, "symmetry": "E (⊥ c)", "relative_intensity": 0, "raman_active": true, "kinetic_energy": "B 72%, H 28%", "motion": "stretches B–B antisymmetrically"}, {"frequency_cm-1": 695, "symmetry": "A2", "relative_intensity": null, "raman_active": false, "kinetic_energy": "B 67%, H 33%", "motion": "stretches B–B antisymmetrically"}, {"frequency_cm-1": 730, "symmetry": "E (⊥ c)", "relative_intensity": 2, "raman_active": true, "kinetic_energy": "B 57%, H 43%", "motion": "stretches B–B"}, {"frequency_cm-1": 733, "symmetry": "E (⊥ c)", "relative_intensity": 0, "raman_active": true, "kinetic_energy": "B 56%, H 44%", "motion": "stretches B–B"}, {"frequency_cm-1": 741, "symmetry": "A1 (∥ c)", "relative_intensity": 0, "raman_active": true, "kinetic_energy": "B 60%, H 40%", "motion": "stretches B–B"}, {"frequency_cm-1": 743, "symmetry": "A2", "relative_intensity": null, "raman_active": false, "kinetic_energy": "B 59%, H 41%", "motion": "stretches B–B"}, {"frequency_cm-1": 760, "symmetry": "A2", "relative_intensity": null, "raman_active": false, "kinetic_energy": "B 86%", "motion": "stretches B–B symmetrically"}, {"frequency_cm-1": 761, "symmetry": "A1 (∥ c)", "relative_intensity": 0, "raman_active": true, "kinetic_energy": "B 85%, H 15%", "motion": "stretches B–B"}, {"frequency_cm-1": 764, "symmetry": "E (⊥ c)", "relative_intensity": 0, "raman_active": true, "kinetic_energy": "B 63%, H 37%", "motion": "stretches B–B antisymmetrically"}, {"frequency_cm-1": 765, "symmetry": "E (⊥ c)", "relative_intensity": 0, "raman_active": true, "kinetic_energy": "B 69%, H 31%", "motion": "stretches B–B antisymmetrically"}, {"frequency_cm-1": 766, "symmetry": "A2", "relative_intensity": null, "raman_active": false, "kinetic_energy": "B 52%, H 48%"}, {"frequency_cm-1": 767, "symmetry": "A1 (∥ c)", "relative_intensity": 0, "raman_active": true, "kinetic_energy": "B 51%, H 49%"}, {"frequency_cm-1": 773, "symmetry": "A1 (∥ c)", "relative_intensity": 0, "raman_active": true, "kinetic_energy": "B 85%", "motion": "stretches B–B"}, {"frequency_cm-1": 773, "symmetry": "A2", "relative_intensity": null, "raman_active": false, "kinetic_energy": "B 84%, H 16%", "motion": "stretches B–B"}, {"frequency_cm-1": 779, "symmetry": "E (⊥ c)", "relative_intensity": 0, "raman_active": true, "kinetic_energy": "H 58%, B 42%", "motion": "bends B₁₂H₁₂ groups"}, {"frequency_cm-1": 780, "symmetry": "E (⊥ c)", "relative_intensity": 0, "raman_active": true, "kinetic_energy": "B 59%, H 41%", "motion": "stretches B–B antisymmetrically"}, {"frequency_cm-1": 781, "symmetry": "E (⊥ c)", "relative_intensity": 0, "raman_active": true, "kinetic_energy": "B 59%, H 41%", "motion": "stretches B–B antisymmetrically"}, {"frequency_cm-1": 785, "symmetry": "E (⊥ c)", "relative_intensity": 0, "raman_active": true, "kinetic_energy": "H 59%, B 41%", "motion": "bends B₁₂H₁₂ groups"}, {"frequency_cm-1": 800, "symmetry": "A2", "relative_intensity": null, "raman_active": false, "kinetic_energy": "B 60%, H 39%", "motion": "stretches B–B antisymmetrically"}, {"frequency_cm-1": 802, "symmetry": "A1 (∥ c)", "relative_intensity": 0, "raman_active": true, "kinetic_energy": "B 60%, H 40%", "motion": "stretches B–B"}, {"frequency_cm-1": 806, "symmetry": "E (⊥ c)", "relative_intensity": 0, "raman_active": true, "kinetic_energy": "H 52%, B 48%"}, {"frequency_cm-1": 808, "symmetry": "E (⊥ c)", "relative_intensity": 1, "raman_active": true, "kinetic_energy": "H 52%, B 48%"}, {"frequency_cm-1": 813, "symmetry": "A2", "relative_intensity": null, "raman_active": false, "kinetic_energy": "B 63%, H 37%", "motion": "stretches B–B antisymmetrically"}, {"frequency_cm-1": 813, "symmetry": "A1 (∥ c)", "relative_intensity": 0, "raman_active": true, "kinetic_energy": "B 65%, H 35%", "motion": "stretches B–B antisymmetrically"}, {"frequency_cm-1": 876, "symmetry": "A2", "relative_intensity": null, "raman_active": false, "kinetic_energy": "B 61%, H 39%", "motion": "stretches B–B antisymmetrically"}, {"frequency_cm-1": 877, "symmetry": "A1 (∥ c)", "relative_intensity": 0, "raman_active": true, "kinetic_energy": "B 59%, H 41%", "motion": "stretches B–B antisymmetrically"}, {"frequency_cm-1": 883, "symmetry": "E (⊥ c)", "relative_intensity": 0, "raman_active": true, "kinetic_energy": "B 61%, H 39%", "motion": "stretches B–B antisymmetrically"}, {"frequency_cm-1": 885, "symmetry": "E (⊥ c)", "relative_intensity": 0, "raman_active": true, "kinetic_energy": "B 59%, H 41%", "motion": "stretches B–B antisymmetrically"}, {"frequency_cm-1": 910, "symmetry": "A1 (∥ c)", "relative_intensity": 0, "raman_active": true, "kinetic_energy": "H 62%, B 38%", "motion": "bends B₁₂H₁₂ groups"}, {"frequency_cm-1": 913, "symmetry": "A2", "relative_intensity": null, "raman_active": false, "kinetic_energy": "H 64%, B 36%", "motion": "bends B₁₂H₁₂ groups"}, {"frequency_cm-1": 934, "symmetry": "A2", "relative_intensity": null, "raman_active": false, "kinetic_energy": "H 80%, B 20%", "motion": "bends B₁₂H₁₂ groups"}, {"frequency_cm-1": 935, "symmetry": "E (⊥ c)", "relative_intensity": 0, "raman_active": true, "kinetic_energy": "H 78%, B 22%", "motion": "bends B₁₂H₁₂ groups"}, {"frequency_cm-1": 936, "symmetry": "E (⊥ c)", "relative_intensity": 0, "raman_active": true, "kinetic_energy": "H 78%, B 22%", "motion": "bends B₁₂H₁₂ groups"}, {"frequency_cm-1": 936, "symmetry": "A1 (∥ c)", "relative_intensity": 0, "raman_active": true, "kinetic_energy": "H 76%, B 24%", "motion": "bends B₁₂H₁₂ groups"}, {"frequency_cm-1": 954, "symmetry": "A2", "relative_intensity": null, "raman_active": false, "kinetic_energy": "H 66%, B 34%", "motion": "bends B₁₂H₁₂ groups"}, {"frequency_cm-1": 955, "symmetry": "A1 (∥ c)", "relative_intensity": 0, "raman_active": true, "kinetic_energy": "H 71%, B 29%", "motion": "bends B₁₂H₁₂ groups"}, {"frequency_cm-1": 957, "symmetry": "E (⊥ c)", "relative_intensity": 0, "raman_active": true, "kinetic_energy": "B 52%, H 48%"}, {"frequency_cm-1": 959, "symmetry": "E (⊥ c)", "relative_intensity": 0, "raman_active": true, "kinetic_energy": "H 55%, B 45%"}, {"frequency_cm-1": 961, "symmetry": "E (⊥ c)", "relative_intensity": 0, "raman_active": true, "kinetic_energy": "B 60%, H 40%", "motion": "stretches B–B"}, {"frequency_cm-1": 961, "symmetry": "E (⊥ c)", "relative_intensity": 0, "raman_active": true, "kinetic_energy": "B 56%, H 44%", "motion": "stretches B–B"}, {"frequency_cm-1": 967, "symmetry": "A2", "relative_intensity": null, "raman_active": false, "kinetic_energy": "H 69%, B 31%", "motion": "bends B₁₂H₁₂ groups"}, {"frequency_cm-1": 968, "symmetry": "A1 (∥ c)", "relative_intensity": 0, "raman_active": true, "kinetic_energy": "H 69%, B 31%", "motion": "bends B₁₂H₁₂ groups"}, {"frequency_cm-1": 990, "symmetry": "E (⊥ c)", "relative_intensity": 0, "raman_active": true, "kinetic_energy": "H 67%, B 33%", "motion": "bends B₁₂H₁₂ groups"}, {"frequency_cm-1": 990, "symmetry": "E (⊥ c)", "relative_intensity": 0, "raman_active": true, "kinetic_energy": "H 67%, B 33%", "motion": "bends B₁₂H₁₂ groups"}, {"frequency_cm-1": 997, "symmetry": "A2", "relative_intensity": null, "raman_active": false, "kinetic_energy": "H 76%, B 24%", "motion": "bends B₁₂H₁₂ groups"}, {"frequency_cm-1": 998, "symmetry": "A1 (∥ c)", "relative_intensity": 0, "raman_active": true, "kinetic_energy": "H 73%, B 27%", "motion": "bends B₁₂H₁₂ groups"}, {"frequency_cm-1": 999, "symmetry": "A1 (∥ c)", "relative_intensity": 0, "raman_active": true, "kinetic_energy": "H 69%, B 31%", "motion": "bends B₁₂H₁₂ groups"}, {"frequency_cm-1": 1000, "symmetry": "A2", "relative_intensity": null, "raman_active": false, "kinetic_energy": "H 66%, B 34%", "motion": "bends B₁₂H₁₂ groups"}, {"frequency_cm-1": 1009, "symmetry": "E (⊥ c)", "relative_intensity": 0, "raman_active": true, "kinetic_energy": "H 79%, B 21%", "motion": "bends B₁₂H₁₂ groups"}, {"frequency_cm-1": 1010, "symmetry": "E (⊥ c)", "relative_intensity": 0, "raman_active": true, "kinetic_energy": "H 79%, B 21%", "motion": "bends B₁₂H₁₂ groups"}, {"frequency_cm-1": 1023, "symmetry": "E (⊥ c)", "relative_intensity": 0, "raman_active": true, "kinetic_energy": "H 84%, B 16%", "motion": "bends B₁₂H₁₂ groups"}, {"frequency_cm-1": 1025, "symmetry": "E (⊥ c)", "relative_intensity": 0, "raman_active": true, "kinetic_energy": "H 84%, B 16%", "motion": "bends B₁₂H₁₂ groups"}, {"frequency_cm-1": 1089, "symmetry": "E (⊥ c)", "relative_intensity": 8, "raman_active": true, "kinetic_energy": "H 59%, B 41%", "motion": "bends B₁₂H₁₂ groups"}, {"frequency_cm-1": 1091, "symmetry": "E (⊥ c)", "relative_intensity": 0, "raman_active": true, "kinetic_energy": "H 60%, B 40%", "motion": "bends B₁₂H₁₂ groups"}, {"frequency_cm-1": 1100, "symmetry": "A1 (∥ c)", "relative_intensity": 4, "raman_active": true, "kinetic_energy": "H 62%, B 38%", "motion": "bends B₁₂H₁₂ groups"}, {"frequency_cm-1": 1104, "symmetry": "A2", "relative_intensity": null, "raman_active": false, "kinetic_energy": "H 63%, B 37%", "motion": "bends B₁₂H₁₂ groups"}, {"frequency_cm-1": 2542, "symmetry": "E (⊥ c)", "relative_intensity": 0, "raman_active": true, "kinetic_energy": "H 91%", "motion": "stretches B–H"}, {"frequency_cm-1": 2544, "symmetry": "E (⊥ c)", "relative_intensity": 1, "raman_active": true, "kinetic_energy": "H 91%", "motion": "stretches B–H"}, {"frequency_cm-1": 2547, "symmetry": "A1 (∥ c)", "relative_intensity": 40, "raman_active": true, "kinetic_energy": "H 91%", "motion": "stretches B–H"}, {"frequency_cm-1": 2553, "symmetry": "E (⊥ c)", "relative_intensity": 0, "raman_active": true, "kinetic_energy": "H 91%", "motion": "stretches B–H"}, {"frequency_cm-1": 2554, "symmetry": "A2", "relative_intensity": null, "raman_active": false, "kinetic_energy": "H 91%", "motion": "stretches B–H"}, {"frequency_cm-1": 2556, "symmetry": "E (⊥ c)", "relative_intensity": 1, "raman_active": true, "kinetic_energy": "H 91%", "motion": "stretches B–H"}, {"frequency_cm-1": 2557, "symmetry": "A1 (∥ c)", "relative_intensity": 29, "raman_active": true, "kinetic_energy": "H 91%", "motion": "stretches B–H"}, {"frequency_cm-1": 2559, "symmetry": "E (⊥ c)", "relative_intensity": 100, "raman_active": true, "kinetic_energy": "H 91%", "motion": "stretches B–H"}, {"frequency_cm-1": 2560, "symmetry": "E (⊥ c)", "relative_intensity": 4, "raman_active": true, "kinetic_energy": "H 91%", "motion": "stretches B–H"}, {"frequency_cm-1": 2563, "symmetry": "A2", "relative_intensity": null, "raman_active": false, "kinetic_energy": "H 91%", "motion": "stretches B–H"}, {"frequency_cm-1": 2563, "symmetry": "A1 (∥ c)", "relative_intensity": 0, "raman_active": true, "kinetic_energy": "H 91%", "motion": "stretches B–H"}, {"frequency_cm-1": 2569, "symmetry": "A2", "relative_intensity": null, "raman_active": false, "kinetic_energy": "H 91%", "motion": "stretches B–H"}, {"frequency_cm-1": 2573, "symmetry": "E (⊥ c)", "relative_intensity": 24, "raman_active": true, "kinetic_energy": "H 91%", "motion": "stretches B–H"}, {"frequency_cm-1": 2573, "symmetry": "E (⊥ c)", "relative_intensity": 0, "raman_active": true, "kinetic_energy": "H 91%", "motion": "stretches B–H"}, {"frequency_cm-1": 2593, "symmetry": "A1 (∥ c)", "relative_intensity": 0, "raman_active": true, "kinetic_energy": "H 91%", "motion": "stretches B–H"}, {"frequency_cm-1": 2594, "symmetry": "A2", "relative_intensity": null, "raman_active": false, "kinetic_energy": "H 91%", "motion": "stretches B–H"}]}, "structure": {"cell": {"a": 7.292, "c": 11.776}, "sites": [["Ba", "2b", "1/3", "2/3", -0.0003], ["B", "6c", 0.0848, 0.4711, 0.3477], ["B", "6c", 0.1365, 0.7194, 0.4023], ["B", "6c", 0.1797, 0.5448, 0.4887], ["B", "6c", 0.2121, 0.6998, 0.2613], ["H", "6c", 0.0016, 0.7596, 0.9223], ["H", "6c", 0.0739, 0.4586, 0.5706], ["H", "6c", 0.0902, 0.4223, 0.8249], ["H", "6c", 0.1243, 0.7243, 0.1816]], "relaxed_in": "r²SCAN", "starting_structure": "a calculated one from the Materials Project"}, "ground_state": {"method": "r²SCAN", "program": "dft", "energy_above_hull_meV_per_atom": 0, "magnetic_order": "none"}, "notes_on_the_results": {"notes": ["The Born charges, as means over directions and each element's atoms, are 2.71 for Ba, 0.04 for B and −0.27 for H. A line's dipole needn't follow from the mean Born charges, since their principal values run from −0.19 to 0.41 for B and from −0.63 to −0.09 for H."]}, "run_times": {"this_property": ["r²SCAN DFPT Γ-point phonons, permittivity and Born charges with their ground state (50 atoms, 32 k-points, further k-points of its own for the field's response): 2.8 min on 16 vCPUs (Intel Xeon)."]}}